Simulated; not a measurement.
{"formula": "BiSbAs", "space_group": "Cm", "property": "plasma frequency and Fermi velocity", "method": {"name": "r²SCAN+rVV10", "program": "The DFT code and BoltzTraP2 26.3.1", "known_error": "In our tests on 28 metals, its plasma frequencies missed the measured ones by 13% in the median and were mostly too high, most of all in the magnets Fe and FeSn, at 1.7 and 2.6 times the measured."}, "notes": ["BoltzTraP2 interpolated the bands from 15718 irreducible k-points. The sums over the Fermi surface are at 300 K, without spin–orbit coupling. The plasma frequency is Drude's, unscreened. All electrons are taken to have one mean free path λ, which isn't calculated. Correlations that make electrons heavier are left out."], "caution": "Some of these results are doubtful; see the notes after them.", "structure": {"cell": {"a": 18.7, "b": 4.23, "c": 4.466, "beta": 99.22}, "sites": [["Bi", "2a", 0, 0, 0], ["Bi", "2a", 0.3406, 0, 0.3253], ["Sb", "2a", 0.1611, 0, 0.0759], ["Sb", "2a", 0.6755, 0, 0.6466], ["As", "2a", 0.4931, 0, 0.4132], ["As", "2a", 0.8226, 0, 0.7277]], "relaxed_in": "r²SCAN+rVV10", "starting_structure": "a calculated one from the Alexandria database"}, "values": {"plasma_frequency_eV": 1.24, "rms_fermi_velocity_1e5_m_per_s": 5.21, "resistivity_times_mean_free_path_1e-16_ohm_m2": 177, "lowest_plasma_frequency_eV": 1.09, "highest_plasma_frequency_eV": 1.43, "resistivity_times_mean_free_path_along_best_axis_1e-16_ohm_m2": 136, "resistivity_times_mean_free_path_along_worst_axis_1e-16_ohm_m2": 217}, "ground_state": {"method": "r²SCAN+rVV10", "program": "dft", "energy_above_hull_meV_per_atom": 15, "magnetic_order": "none"}, "notes_on_the_results": {"notes": ["The plasma frequency is 1.43 eV at 18° from the normal to the ab plane, 1.18 at 18° from a and 1.09 along b, with a root mean square of 1.24. On their own k-mesh, these sums have 0.063 states per eV and atom at the Fermi level.", "The resistivity times λ is 136 × 10⁻¹⁶ Ω m² at 16° from the normal to the ab plane, 201 at 16° from a and 217 along b, with a harmonic mean of 177.", "In this method it has few carriers, whose number rests on a slight overlap of the bands, so these figures are only rough."]}, "run_times": {"this_property": ["r²SCAN+rVV10 single point with band energies, 18 runs (6 atoms, 144 k-points): from 11 s (bands at 121 k-points) to 71 s (bands at 2,620 k-points) on 16 vCPUs (AMD EPYC), summing to 13 min.", "BoltzTraP2, band interpolation and Boltzmann transport, 4 runs (6 atoms): from 3 s (3 bands, 121 irreducible k-points) to 38 s (4 bands, 2,664 irreducible k-points) on 4 vCPUs (AMD EPYC), summing to 50 s.", "BoltzTraP2, band interpolation and Boltzmann transport, 2 runs (6 atoms, 4 bands): 2.3 min (7,268 irreducible k-points) and 15 min (15,718 irreducible k-points) on 32 vCPUs (AMD EPYC).", "Together these used 13 vCPU-hours."]}}